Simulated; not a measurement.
{"formula": "KNi3AlSi3O10(OH)2", "space_group": "P1", "property": "relaxed structure and formation energy", "method": {"name": "r²SCAN+U (U = 2.4 eV on Ni)", "program": "dft", "known_error": "On oxides and halides with a U in our tests, it missed measured formation enthalpies by 0.03 eV per atom and volumes by 1% on average. Its competing phases and elements may have used any of our builds. Put on one zero, their energies agreed within 0.13 meV per atom in nine of ten, but about one magnetic run in fifty ended in another state."}, "notes": ["The hull is built from a list of measured and predicted phases of these elements, in the same method. Most of those were relaxed by a learned potential and then loosely by DFT, which in a few left the potential's cell as it was.", "The energies of the metals with a U, and of O₂, F₂ and Cl₂, each have a shift that is fitted to measured formation enthalpies.", "A label such as Ni1 counts that element's sites, in the structure's order.", "Our list of phases has no other structure of this formula, so none was compared.", "The relaxed crystal is itself among the listed phases, one from the Materials Project.", "In our tests on oxides of divalent Mn or Ni, the gap in r²SCAN with a U was mostly too narrow, by up to 1.8 eV.", "r²SCAN+U can choose the wrong magnetic order, or give one to a crystal that really has none."], "caution": "Some of these results are doubtful; see the notes after them.", "values": {"formation_energy_eV_per_atom": -2.36, "energy_above_hull_meV_per_atom": 0, "band_gap_eV": 3.53, "gap_is_direct": true, "least_direct_gap_eV": 3.53, "density_g_per_cm3": 3.48, "volume_Å3_per_atom": 11.29, "magnetic_order": "ferromagnetic", "kind_of_order_is_decided_in_this_method": false, "net_moment_μB_per_formula_unit": 6.0, "dimensions_of_bonding": 3, "is_polar": true, "nearest_neighbours_Å": {"H–O": 0.96, "Si–O": 1.59, "Al–O": 1.74, "Ni–O": 2.0, "K–O": 2.73}, "neighbours": {"K": "9 O (3 at 2.73 and 6 at 3.25 to 3.34 Å) [3 more O at 3.45 to 3.46 Å]", "Ni1, Ni2 and Ni3": "6 O at 2.00 to 2.13 Å [NiO₆ octahedron, angles 82 to 99°]", "Al": "4 O (1 at 1.74 and 3 at 1.75 Å) [AlO₄ tetrahedron]", "H1": "1 O at 0.96 Å, facing 1 O at 2.92 Å (O–H···O 118°, beyond van der Waals contact)", "H2": "1 O at 0.96 Å, facing 1 O at 2.61 Å (O–H···O 123°)", "Si1, Si2 and Si3": "4 O at 1.59 to 1.65 Å [SiO₄ tetrahedron]", "O1 and O12": "1 H at 0.96 Å and 3 Ni at 2.02 to 2.08 Å", "O2, O6 and O7": "2 Si at 1.64 Å (136 to 137° apart) and 2 K at 3.25 to 3.34 Å", "O3, O9 and O10": "1 Si at 1.59 to 1.65 Å and 3 Ni at 2.08 to 2.13 Å", "O4": "1 Al at 1.74 Å and 3 Ni (1 at 2.00 and 2 at 2.01 Å)", "O5, O8 and O11": "1 Si at 1.62 to 1.63 Å, 1 Al at 1.75 Å (Si–O–Al 129 to 130°) and 1 K at 2.73 Å"}, "shortest_distances_of_other_pairs_Å": {"Ni–Ni": 3.02, "Si–Si": 3.05, "Al–Si": 3.05, "Ni–Al": 3.24, "Ni–Si": 3.27, "K–Si": 3.73, "K–Al": 3.75}, "lowest_mixture_of_other_formulas": [{"formula": "KAlSiO4", "space_group": "P31c", "share_of_atoms": 0.318, "formation_energy_eV_per_atom": -3.109, "structure_is_from": "the Materials Project"}, {"formula": "Ni3Si4O10(OH)2", "space_group": "P-1", "share_of_atoms": 0.318, "formation_energy_eV_per_atom": -2.334, "structure_is_by_analogy": true}, {"formula": "Ni3Si2O5(OH)4", "space_group": "P31m", "share_of_atoms": 0.273, "formation_energy_eV_per_atom": -1.86, "structure_is_from": "the Materials Project"}, {"formula": "NiO", "space_group": "Fm-3m", "share_of_atoms": 0.091, "formation_energy_eV_per_atom": -1.234, "structure_is_from": "the Materials Project"}], "energy_above_that_mixture_meV_per_atom": -9}, "structure": {"cell": {"a": 5.287, "b": 5.288, "c": 10.414, "alpha": 80.18, "beta": 85.44, "gamma": 60.01}, "sites": [["K", "1a", 0.0064, -0.0077, 0.0076], ["Ni", "1a", 0.0013, 0.4936, 0.5286], ["Ni", "1a", 0.3357, 0.8193, 0.5285], ["Ni", "1a", 0.663, 0.1576, 0.5289], ["Al", "1a", 0.3375, 0.3983, 0.7942], ["H", "1a", 0.9878, 0.8944, 0.3297], ["H", "1a", 1.0034, 0.0952, 0.7155], ["Si", "1a", 0.3304, 0.2477, 0.2595], ["Si", "1a", 0.6704, 0.7305, 0.7978], ["Si", "1a", 0.664, 0.5821, 0.2594], ["O", "1a", 0.0017, 0.1257, 0.6219], ["O", "1a", -0.0036, 0.4376, 0.1997], ["O", "1a", 0.3325, 0.1927, 0.415], ["O", "1a", 0.3357, 0.4564, 0.6245], ["O", "1a", 0.4311, 0.6322, 0.8529], ["O", "1a", 0.4942, 0.9357, 0.1993], ["O", "1a", 0.498, 0.4334, 0.2006], ["O", "1a", 0.5921, 0.0312, 0.8527], ["O", "1a", 0.6674, 0.7861, 0.6368], ["O", "1a", 0.6672, 0.5301, 0.4148], ["O", "1a", 0.9911, 0.4711, 0.8523], ["O", "1a", 0.995, 0.8627, 0.4231]], "relaxed_in": "r²SCAN+U (U = 2.4 eV on Ni)", "before_relaxation": {"source": "a calculated one from the Materials Project", "space_group": "P1", "cell": {"a": 5.331, "b": 5.336, "c": 10.533, "alpha": 80.29, "beta": 85.22, "gamma": 60.07}, "sites": [["K", "1a", 0, 0, 0], ["Ni", "1a", 0.0006, 0.4952, 0.5283], ["Ni", "1a", 0.3361, 0.8193, 0.5284], ["Ni", "1a", 0.663, 0.157, 0.5282], ["Al", "1a", 0.3336, 0.4018, 0.7931], ["H", "1a", 0.9942, 0.8912, 0.3309], ["H", "1a", 0.9997, 0.0996, 0.7136], ["Si", "1a", 0.3339, 0.2449, 0.2592], ["Si", "1a", 0.666, 0.7341, 0.7984], ["Si", "1a", 0.6676, 0.5802, 0.2591], ["O", "1a", 0.0004, 0.1282, 0.6199], ["O", "1a", 0.0009, 0.4579, 0.1999], ["O", "1a", 0.3339, 0.1912, 0.4146], ["O", "1a", 0.3356, 0.4563, 0.624], ["O", "1a", 0.4291, 0.6318, 0.8537], ["O", "1a", 0.4748, 0.9325, 0.1994], ["O", "1a", 0.526, 0.4066, 0.2014], ["O", "1a", 0.5828, 0.0359, 0.8536], ["O", "1a", 0.6652, 0.7873, 0.6377], ["O", "1a", 0.6689, 0.5307, 0.4145], ["O", "1a", 0.987, 0.4789, 0.853], ["O", "1a", 0.9965, 0.8615, 0.4246]]}}, "notes_on_the_results": {"notes": ["DFT reaches this structure both by itself and after a learned potential has taken the relaxation's first steps. No distortion of lower symmetry was looked for, except any that an order of spins or orbitals brings, so the crystal may be unstable against one.", "Through its 6 O, each Ni shares edges with 6 Ni, and corners with 1 Al and 3 Si. Through its 4 O, Al shares corners with 3 Ni and 3 Si. Through their 4 O, Si1 and Si3 each share corners with 3 Ni and 3 Si (Si–O–Si 136 to 137°). Through its 4 O, Si2 shares corners with 3 Ni and 3 Al. That count leaves out K.", "The formation energy is relative to bcc K, Ni's fitted energy, fcc Al, H₂ molecules, diamond Si and O₂'s fitted energy.", "The magnetic order is undecided, since the lowest states are too close to rank with confidence.", "Occupations of the d shells' natural orbitals, out of 1 for each spin, with U = 2.4 eV on Ni: Ni1, majority 1.00 × 5 and minority 1.00 × 3, 0.14, 0.13; Ni2, majority 1.00 × 5 and minority 1.00 × 3, 0.14, 0.13; Ni3, majority 1.00 × 5 and minority 1.00 × 3, 0.15, 0.12.", "The band gap is direct, at Γ. Both edges of the gap belong to the majority spin. The valence bands are as high at the zone-boundary point k = (0, 0, 0.5), to within 0.01 eV. Here k is in the reciprocal axes of the conventional cell."]}, "run_times": {"relaxation_and_ground_state": ["The learned potential PET-OMat, first guess at the structure, which DFT may not use (22 atoms): 13 s on 4 vCPUs (AMD EPYC).", "r²SCAN+U single point, 41 runs (spin-polarised): from 12 s (22 atoms, 40 k-points, light settings) to 60 s (88 atoms, 18 k-points, light settings) on 16 vCPUs, summing to 17 min.", "r²SCAN+U single point (22 atoms, 40 k-points, light settings): 56 s on 4 vCPUs (Intel Xeon).", "r²SCAN+U relaxation, 5 runs (spin-polarised): from 40 s (22 atoms, 168 k-points, 2 steps) to 3.2 min (44 atoms, 84 k-points, 2 steps) on 16 vCPUs, summing to 7.2 min.", "r²SCAN+U single point with band energies, 2 runs (22 atoms, 168 k-points, spin-polarised): 41 s (bands at 14 k-points) and 98 s (bands at 138 k-points) on 16 vCPUs (Intel Xeon).", "Together these used 7.1 vCPU-hours."]}}